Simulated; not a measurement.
{"formula": "Gd3(SeO3)4F", "space_group": "P6_3mc", "property": "Mössbauer parameters", "of": {"nucleus": "155Gd"}, "method": {"name": "r²SCAN", "program": "dft", "known_error": "In our tests its isomer shifts missed 17 measured ones by 0.02 mm/s on average, of a range of 0.7."}, "notes": ["The parameters are for atoms at rest. Velocities are for the γ ray of 86.5 keV. The coupling is eQVzz, for the ground level's tabulated quadrupole moment Q of +1270 mb (Stone, IAEA, INDC(NDS)-0833, 2021).", "The isomer shift is against a source in SmPd₃, from the density at the nucleus by a straight line that is fitted to the measured shifts of 17 sites. Thirteen of those sites are in closely related silicides, and none is in an oxide. In our tests on three metals, Vzz was 0.4 to 1.6 times the measured one.", "Spin–orbit coupling is left out, which can move the gradients at and beside Gd. In our tests it moved some heavy elements' by next to nothing, and Bi's in Bi₂Se₃ by over half.", "The gradients are those of the magnetic state, whose order, uneven filling of the orbitals or slight distortion can give a site a gradient or an asymmetry that the structure's symmetry forbids.", "The remaining notes are on the crystal's structure and ground state.", "The gap in r²SCAN is typically 20 to 30% too narrow, by our tests.", "r²SCAN can choose the wrong magnetic order, or give one to a crystal that really has none."], "caution": "The crystal's structure or ground state is in some doubt; see the notes after the results.", "values": {"sites": {"Gd": {"isomer_shift_mm_per_s": 0.6, "quadrupole_coupling_mm_per_s": -3.09, "Vzz_1e21_V_per_m2": -7.01, "asymmetry": 0.67, "Vzz_axis": "at 63° to its shortest bond (to F)"}}}, "structure": {"cell": {"a": 10.463, "c": 6.916}, "sites": [["Gd", "6c", 0.4624, 0.5376, 0], ["Se", "2b", "1/3", "2/3", 0.4334], ["Se", "6c", 0.1556, 0.8444, 0.769], ["O", "6c", 0.1831, 0.8169, 0.004], ["O", "6c", 0.4177, 0.5823, 0.3224], ["O", "12d", 0.0821, 0.4156, 0.697], ["F", "2b", "1/3", "2/3", 0.9517]], "relaxed_in": "r²SCAN", "starting_structure": "a calculated one from the Materials Project"}, "ground_state": {"method": "r²SCAN", "program": "dft", "energy_above_hull_meV_per_atom": 0, "magnetic_order": "ferromagnetic", "kind_of_order_is_decided_in_this_method": false}, "notes_on_the_results": {"notes": ["No hyperfine field is given, since in our tests at Eu and Gd its contact part was 3 to 8 times the whole measured field.", "The remaining notes are on the crystal's structure and ground state.", "The magnetic order is undecided, since the lowest states are too close to rank with confidence."]}, "run_times": {"this_property": ["r²SCAN single point with electric field gradients (40 atoms, 96 k-points, spin-polarised): 2.3 min on 16 vCPUs (AMD EPYC)."]}}